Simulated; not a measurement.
{"formula": "Mn2Pd3Au4", "space_group": "C2/m", "property": "Mössbauer parameters", "of": {"nucleus": "197Au"}, "method": {"name": "r²SCAN", "program": "our DFT code", "known_error": "Those of linear gold(I) were 11 to 38% too small, and those of square-planar gold(III) up to 1.9 mm/s off, most of all where the measured one is near zero. These runs use our DFT code's usual PAW data, as the ground state did."}, "notes": ["The hyperfine field rests on the calculated magnetic order, leaves out its orbital and dipolar parts, which can be as large, and isn't given as a value. It has hardly been tested at this nucleus, and may be several times off.", "Spin–orbit coupling is left out, which can move the gradients at and beside Au. In our tests it moved some heavy elements' by next to nothing, and Bi's in Bi₂Se₃ by over half.", "The gradients are those of the magnetic state, whose order, uneven filling of the orbitals or slight distortion can give a site a gradient or an asymmetry that the structure's symmetry forbids.", "The remaining notes are on the crystal's structure and ground state.", "r²SCAN can give a metal moments that are too large, or that the real one lacks, and can choose the wrong order."], "structure": {"cell": {"a": 8.999, "b": 4.005, "c": 8.471, "beta": 108.89}, "sites": [["Mn", "4i", 0.3301, 0, 0.7707], ["Pd", "2a", 0, 0, 0], ["Pd", "4i", 0.3315, 0, 0.4434], ["Au", "4i", 0.0027, 0, 0.333], ["Au", "4i", 0.334, 0, 0.1093]], "relaxed_in": "r²SCAN", "starting_structure": "a calculated one from the Alexandria database"}, "values": {"sites": {"Au1": {"isomer_shift_mm_per_s": null, "quadrupole_splitting_mm_per_s": -0.47, "Vzz_1e21_V_per_m2": -4.32, "asymmetry": 0.31, "Vzz_axis": "at 65° to its shortest bond (to Pd)", "contact_hyperfine_field_T": null}, "Au2": {"isomer_shift_mm_per_s": null, "quadrupole_splitting_mm_per_s": 0.47, "Vzz_1e21_V_per_m2": 4.37, "asymmetry": 0.37, "Vzz_axis": "at 83° to its shortest bond (to Au)", "contact_hyperfine_field_T": null}}}, "ground_state": {"method": "r²SCAN", "program": "our DFT code", "energy_above_hull_meV_per_atom": 29, "magnetic_order": "antiferromagnetic"}, "repeats": [{"of": "a Mössbauer calculation", "report": ["Where the record gives no value, any figure that this repeat has for it isn't a value either.", "Mössbauer parameters of ¹⁹⁷Au, by VASP in r²SCAN, for the crystal at rest. Every atom is held where it was in our DFT code's calculation of the quadrupole splitting.", "Au1: quadrupole splitting −0.45 mm/s, from Vzz = −4.21 at 67° to its shortest bond (to Pd) and η = 0.11.", "Au2: quadrupole splitting +0.48 mm/s, from Vzz = +4.42 at 82° to its shortest bond (to Au) and η = 0.37.", "The isomer shift isn't repeated, since VASP gives no density at a nucleus.", "Vzz is in 10²¹ V/m², and the splitting is for Q = +547 mb.", "Spin–orbit coupling is left out, which can move the gradients at and beside Au.", "The number of sites follows from the structure, which the repeat holds, so it isn't checked.", "In our repeats of about 150 crystals, VASP's gradients of over 10²¹ V/m² at Os to Hg differed in size from those of our DFT code by a median 19%, and were the larger four times in five."]}], "notes_on_the_results": {"notes": ["The parameters are for atoms at rest. Velocities are for the γ ray of 77.3 keV. The splitting has the sign of eQVzz, for the ground level's tabulated quadrupole moment Q of +547 mb (Stone, IAEA, INDC(NDS)-0833, 2021). A site's number counts its element's sites in the structure's order.", "At Au1 the isomer shift comes out as +1.46 mm/s.", "At Au1 the calculation gives a contact hyperfine field of size 55.7 T.", "At Au2 the isomer shift comes out as +1.59 mm/s.", "At Au2 the calculation gives a contact hyperfine field of size 89.7 T.", "By Löwdin's projections in our DFT code, Au1's d orbitals hold 9.72 electrons, and dxy + dx²−y² − (dxz + dyz)/2 − dz² is 0.00, with z along the axis of Vzz; Au2's d orbitals hold 9.73 electrons, and dxy + dx²−y² − (dxz + dyz)/2 − dz² is 0.00, with z along the axis of Vzz. These counts move charge from anions to cations, so they compare only between sites with like neighbours, and to about 0.03 electron. A positive imbalance makes Vzz more positive, but uneven p orbitals, which aren't counted, often outweigh it.", "The isomer shift is against a source in Pt, from the density at the nucleus by a straight line that is fitted to the measured shifts of 12 sites. It misses those by nearly a fifth of their range, so the shift isn't given as a value."]}, "run_times": {"this_property": ["Our DFT code, r²SCAN single point with electric field gradients (18 atoms, 720 k-points, spin-polarised): 5.8 min on 16 vCPUs (Intel Xeon).", "Our DFT code, r²SCAN single point with electric field gradients on a coarser k-mesh as a check (18 atoms, 400 k-points, spin-polarised): 2.2 min on 16 vCPUs (Intel Xeon).", "Our DFT code, r²SCAN single point (18 atoms, 400 k-points, spin-polarised): 71 s on 16 vCPUs (AMD EPYC).", "Together these used 2.4 vCPU-hours."]}}